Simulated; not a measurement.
{"formula": "Cu2FeO2(BO3)", "space_group": "P2_1/c", "property": "electric field gradients and quadrupole couplings", "method": {"name": "r²SCAN+U (U = 3 eV on Cu and 2.5 eV on Fe)", "program": "dft", "known_error": "In our tests on 74 crystals, none a known magnet or with a U, 83 quadrupole couplings lay typically 10% from the measured ones, but small ones can be far off, and in four salts with nearly degenerate d orbitals Fe's Mössbauer splittings were mostly 1.6 to 3 times too large."}, "notes": ["The gradients are for atoms at rest. Vzz is the tensor's principal value of largest size. A coupling is the size of eQVzz/h, for the isotope's tabulated quadrupole moment Q (Stone, IAEA, INDC(NDS)-0833, 2021). A site's number counts its element's sites in the structure's order.", "The remaining notes are on the crystal's structure and ground state.", "A non-collinear magnetic order, of which none was calculated, may be lower.", "In our tests on ten oxides and oxychlorides of divalent Cu, the gap in r²SCAN with a U missed measured ones by 0.4 eV on average, and was from 1.0 too narrow to 0.4 too wide.", "r²SCAN+U can choose the wrong magnetic order, or give one to a crystal that really has none.", "Where Cu is beyond divalent, the gap and the moments can be false: r²SCAN with a U gave both to LaCuO₃, whose films are paramagnetic metals (Wang et al., arXiv:2504.07369, 2025)."], "caution": "Some of these results are doubtful; see the notes after them.", "structure": {"cell": {"a": 3.084, "b": 12.074, "c": 9.545, "beta": 96.68}, "sites": [["Cu", "2a", 0, 0, 0], ["Cu", "2d", 0.5, 0, 0.5], ["Cu", "4e", 0.0622, 0.2211, 0.4879], ["Fe", "4e", 0.43, 0.6193, 0.2681], ["B", "4e", 0.4527, 0.6326, 0.7365], ["O", "4e", 0.0201, 0.1458, 0.097], ["O", "4e", 0.1077, 0.0882, 0.3691], ["O", "4e", 0.3671, 0.7325, 0.6712], ["O", "4e", 0.4599, 0.5377, 0.6572], ["O", "4e", 0.4629, 0.1304, 0.6194]], "relaxed_in": "r²SCAN+U (U = 3 eV on Cu and 2.5 eV on Fe)", "starting_structure": "a calculated one from the Materials Project"}, "values": {"sites": {"Cu1": {"Vzz_1e21_V_per_m2": -16.8, "asymmetry": 0.19, "Vzz_axis": "at 87° to its shortest bond (to O)", "isotope": "63Cu", "quadrupole_coupling_size_MHz": 89.6, "highest_NQR_line_MHz": 45.1}, "Cu2": {"Vzz_1e21_V_per_m2": -12.2, "asymmetry": 0.22, "Vzz_axis": "at 88° to its shortest bond (to O)", "isotope": "63Cu", "quadrupole_coupling_size_MHz": 64.7, "highest_NQR_line_MHz": 32.6}, "Cu3": {"Vzz_1e21_V_per_m2": -14.0, "asymmetry": 0.13, "isotope": "63Cu", "quadrupole_coupling_size_MHz": 74.2, "highest_NQR_line_MHz": 37.2}, "Fe": {"Vzz_1e21_V_per_m2": -3.57, "asymmetry": 0.76}, "B": {"Vzz_1e21_V_per_m2": 2.59, "asymmetry": 0.05, "isotope": "11B", "quadrupole_coupling_size_MHz": 2.54, "highest_NQR_line_MHz": 1.27}, "O1": {"Vzz_1e21_V_per_m2": 3.22, "asymmetry": 0.49, "isotope": "17O", "quadrupole_coupling_size_MHz": 1.99, "highest_NQR_line_MHz": 0.573}, "O2": {"Vzz_1e21_V_per_m2": 3.81, "asymmetry": 0.74, "isotope": "17O", "quadrupole_coupling_size_MHz": 2.36, "highest_NQR_line_MHz": 0.651}, "O3": {"Vzz_1e21_V_per_m2": 5.72, "asymmetry": 0.81, "isotope": "17O", "quadrupole_coupling_size_MHz": 3.54, "highest_NQR_line_MHz": 0.967}, "O4": {"Vzz_1e21_V_per_m2": 5.66, "asymmetry": 0.82, "isotope": "17O", "quadrupole_coupling_size_MHz": 3.5, "highest_NQR_line_MHz": 0.954}, "O5": {"Vzz_1e21_V_per_m2": -6.41, "asymmetry": 0.65, "isotope": "17O", "quadrupole_coupling_size_MHz": 3.97, "highest_NQR_line_MHz": 1.11}}}, "ground_state": {"method": "r²SCAN+U", "program": "dft", "energy_above_hull_meV_per_atom": 19, "magnetic_order": "antiferromagnetic"}, "notes_on_the_results": {"notes": ["By Löwdin's projections, Cu1's d orbitals hold 9.28 electrons, and dxy + dx²−y² − (dxz + dyz)/2 − dz² is −0.66, with z along the axis of Vzz; Cu2's d orbitals hold 9.29 electrons, and dxy + dx²−y² − (dxz + dyz)/2 − dz² is −0.63, with z along the axis of Vzz; Cu3's d orbitals hold 9.27 electrons, and dxy + dx²−y² − (dxz + dyz)/2 − dz² is −0.65, with z along the axis of Vzz. These counts move charge from anions to cations, so they compare only between sites with like neighbours, and to about 0.03 electron. A positive imbalance makes Vzz more positive, but uneven p orbitals, which aren't counted, often outweigh it.", "The gradients are those of the magnetic state, whose order, uneven filling of the orbitals or slight distortion can give a site a gradient or an asymmetry that the structure's symmetry forbids. Where it makes a site's atoms differ, the largest is given. Vzz runs from −3.57 to −3.32 at Fe, from +2.63 to +3.22 at O1 and from +5.38 to +5.66 at O4. An NQR line leaves out the hyperfine field of that order, which would split it.", "Where the asymmetry is near 1, Vzz's sign and axis say little.", "The remaining notes are on the crystal's structure and ground state.", "In its magnetic order, a distortion shifts atoms by up to 0.02 Å, which is averaged out in the structure that is given.", "The electrons with a U may settle in several states, and this is the lowest that a search found in this cell."]}, "run_times": {"this_property": ["r²SCAN+U single point with electric field gradients (72 atoms, 60 k-points, spin-polarised): 8.3 min on 16 vCPUs (AMD EPYC).", "r²SCAN+U single point (72 atoms, 60 k-points, spin-polarised): 13 min on 16 vCPUs (AMD EPYC).", "Together these used 5.7 vCPU-hours."]}}